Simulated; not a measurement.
{"formula": "RbAg2F5", "space_group": "C2/c", "property": "orbital make-up of the electronic states", "method": {"name": "r²SCAN, with Löwdin's projections of the states", "program": "our DFT code", "known_error": "In our tests on 61 crystals, our DFT code and VASP agreed within 0.05 eV on a centre and 1 point on a share nine times in ten, but another choice of orbitals often changes a share by 10 to 60% of itself, and typically moves a centre by 0.1 eV, or by 0.3 for an early metal's d and 0.7 for a metal's p."}, "notes": ["Our DFT code projects the states on free atoms' orbitals, made orthogonal by Löwdin's method, and our own script averages over energy, so counts and shares are approximate.", "A shell's centre is the mean energy of the middle 80% of its filled states, over all its element's atoms, and its marks are the means around their 10% and 90% points. Its count includes its share of the bonds, so a formally empty shell has one too.", "What a shell has below the lowest energy that is counted, as in the 2s bands of N, O and F, is left out, so its count can be short.", "Energies are from the valence-band top, and states are counted down to −12 eV, or −17 for Rb 4p. A shell may have gaps between its marks, so its centre is a mean and needn't be a level. Weight in a distant band can pull a mark far out, and the centre too.", "The shares of the highest filled and the lowest empty state are means over any states that are degenerate with them. Those within 0.3 eV can differ, since a flatter band nearby can outweigh that state.", "The rest of the states lies in shells that aren't named, such as most elements' outer s, or in no orbital, as between the atoms. Most metals' empty p shells aren't projected on, so their neighbours' counts and shares take in part of that weight.", "These states are calculated without spin–orbit coupling, which would split Rb 4p.", "The remaining notes are on the crystal's structure and ground state.", "r²SCAN can choose the wrong magnetic order, or give one to a crystal that really has none."], "caution": "The crystal's structure or ground state is in some doubt; see the notes after the results.", "structure": {"cell": {"a": 9.537, "b": 11.48, "c": 6.456, "beta": 126.37}, "sites": [["Rb", "4e", 0, 0.3387, 0.25], ["Ag", "4a", 0, 0, 0], ["Ag", "4c", 0.25, 0.25, 0], ["F", "4e", 0, 0.6777, 0.25], ["F", "8f", 0.163, 0.1316, 0.2305], ["F", "8f", 0.1923, 0.1205, 0.734]], "relaxed_in": "r²SCAN", "starting_structure": "a calculated one, made by putting other elements into a structure from the Materials Project or the Crystallography Open Database and relaxing it with the learned potential PET-OMat"}, "values": {"filled_shells": {"Rb 4p": {"electrons_per_atom": 6.0, "centre_eV": -8.57, "lower_mark_eV": -8.6, "upper_mark_eV": -8.5}, "Ag 4d": {"electrons_per_atom": 9.3, "centre_eV": -2.79, "lower_mark_eV": -5.2, "upper_mark_eV": -0.9}, "F 2p": {"electrons_per_atom": 5.7, "centre_eV": -3.25, "lower_mark_eV": -5.3, "upper_mark_eV": -1.3}}, "shares_within_0.3_eV_of_the_valence_band_top_percent": {"Ag 4d": 50, "F 2p": 46, "the rest": 4}, "shares_within_0.3_eV_of_the_conduction_band_bottom_percent": {"Ag 4d": 58, "F 2p": 39, "the rest": 3}, "shares_of_the_highest_filled_state_percent": {"Ag 4d": 50, "F 2p": 46, "the rest": 4}, "shares_of_the_lowest_empty_state_percent": {"Ag 4d": 62, "F 2p": 35, "the rest": 2}}, "ground_state": {"method": "r²SCAN", "program": "our DFT code", "energy_above_hull_meV_per_atom": 41, "magnetic_order": "antiferromagnetic"}, "notes_on_the_results": {"notes": ["The highest energy at which Rb 4p holds most of the states is −8.45 eV, and the next band begins 1.90 eV above that.", "The remaining notes are on the crystal's structure and ground state.", "The crystal's relaxation moved far from the starting structure.", "The crystal's relaxation began in space group Imma with 16 atoms in the primitive cell, and didn't keep that symmetry.", "Against the structure on which the magnetic orders were first compared, the lowest one's relaxation strains the crystal by up to 5.5% and shifts atoms by up to 0.38 Å.", "Without a U, the gap in r²SCAN of a compound with moments on an open d shell can be several times too narrow."]}, "run_times": {"this_property": ["Our DFT code, r²SCAN single point with density of states (16 atoms, 150 k-points, 891-point k-mesh for the density of states, spin-polarised): 3.6 min on 16 vCPUs (Intel Xeon)."]}}